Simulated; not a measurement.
{"formula": "FeBO3", "space_group": "R-3c", "property": "each d shell's own U and V, and the gap and moments with them", "method": {"name": "linear response for U and V in r²SCAN, starting from the crystal as relaxed in r²SCAN+U (U = 2.5 eV on Fe)", "program": "dft", "settings": {"element": "Fe"}, "run_in": "r²SCAN+U+V", "as_run": ["The DFT code calculated U and V by linear response in r²SCAN, from small finite shifts of the levels, in the ground state's magnetic order and with no atom moved, and repeated that until they were self-consistent."], "by_quantity": ["band gap, spin moment of Fe: r²SCAN with its own U and V"], "in_general": "U, the repulsion within a d shell, and V, that with the ligands' p shells, come from their occupations' response to shifted levels, self-consistently in r²SCAN, on the ground state's structure and magnetic order. A U belongs to its functional and orbitals, here the 2+ ions'. Gaps missed measured ones by 0.4 eV on average in chlorides, bromides and chalcogenides, and 1 in oxides. MnF₂'s is over 3 eV too narrow. The DFT code calculates the states, their responses and each U and V. Our own scripts take means, gaps and orbitals' shares from its outputs, and the middle of any V that it gives only as a range.", "caveats": ["U and V are calculated, but the orbitals on which they act were chosen here partly for giving gaps nearer to some measured ones, perhaps including this crystal's."]}, "notes": ["The DFT code calculated U and V by linear response in r²SCAN, from small finite shifts of the levels, in the ground state's magnetic order and with no atom moved, and repeated that until they were self-consistent."], "values": {"mean_U_by_linear_response_in_r²SCAN_in_eV": 5.43, "mean_V_to_the_ligands_by_linear_response_in_r²SCAN_in_eV": 0.92, "band_gap_by_r²SCAN+U+V_in_eV": 3.79, "band_gap_by_r²SCAN+U_with_its_own_U_and_no_V_in_eV": 3.55, "largest_moment_of_an_atom_by_r²SCAN+U+V_in_μB": 4.11}, "structure": {"cell": {"a": 4.633, "c": 14.535}, "sites": [["Fe", "6b", 0, 0, 0], ["B", "6a", 0, 0, 0.25], ["O", "18e", 0.2972, 0, 0.25]], "relaxed_in": "r²SCAN+U (U = 2.5 eV on Fe)", "starting_structure": "a measured one from the Crystallography Open Database"}, "notes_on_the_results": {"notes": ["U: Fe 5.43 eV. V: Fe–O 0.92 eV at 2.03 Å.", "Raising the d levels of one Fe atom drives electrons out of its shell at 0.147 per eV with the potential held, and at 0.0852 once the other electrons have responded. U is roughly the difference of those two rates' reciprocals.", "Occupations of the natural d orbitals, out of 1: Fe, 5.60 electrons, majority 1.00 × 5 and minority 0.23 × 2, 0.07, 0.05 × 2.", "Band gap: U and V give 3.79 eV, the same U alone gives 3.55 eV, and plain r²SCAN gives 1.77 eV.", "Moments within atomic spheres, with U and V, with the same U alone and with neither, in turn: Fe 4.11, 4.16 and 3.95 μB.", "Within 0.3 eV of the k-mesh's band edges, the valence band is 91% O p and 6% Fe d, and the conduction band 92% Fe d and 5% O p. Here d is counted on the 2+ ions' orbitals. So large a U sinks the filled d levels too far: the top came out mostly O p even in oxides whose real top is a 3d shell's, such as LiCoO₂, so this can't show whether the real top is d or p."]}, "run_times": {"this_calculation": ["r²SCAN+U+V self-consistent Hubbard parameters by finite-difference linear response in the cell and a supercell, with ground states and bands (80 atoms, 2×2×2 k-mesh, spin-polarised): 7.3 min on 32 vCPUs (AMD EPYC)."]}}